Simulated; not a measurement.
{"material": "amorphous SiO₂/largely crystalline HfO₂ with an oxide layer of 50% Ga and 50% Lu", "family": "dipole layers between amorphous silica and largely crystalline hafnia", "design": {"dopant": "Ga", "codopant": "Lu", "share": 50}, "added_cations_1e14_per_cm2": {"Ga": 3.63, "Lu": 3.63}, "method": "Learned potentials made this structure. NEP89 quenched the two films, and PET-MAD relaxed them, and then, with every mass set to 25 u, melted the middle of the stack at 5000 K, held it at 3200 K for 4.5 ps, cooled it to 1400 K in 9 ps and then to 100 K, and relaxed it. r²SCAN at 500 eV (PAW, Γ point, dipole correction) then relaxed it for up to 12 steps, towards 0.12 eV/Å. Atoms tagged 0 stayed where the potentials put them, and those tagged 2 moved as one body. The undoped stacks' and crystalline oxides' values were calculated beforehand in the DFT code, with the same PAW files. A threshold shift is the vacuum step of a blank, which is the same stack with a layer of HfO₂, less this stack's.", "check_against_measurements": "This method missed its check: for six elements, differences between mean shifts were 0.32 V off, where 0.25 was allowed and predicting no change gives 0.44. That supports a large change's direction, and not its size. The other quantities are unchecked. No measured shift was compared for Ga. No measured shift was compared for Lu.", "limits": "There is no silicon channel, gate metal or fixed charge, and the layer was put at the interface by hand. The potentials have no explicit long-range electrostatics. PET-MAD's energies favour large dipoles more than r²SCAN's do, so it probably exaggerates differences between layers. The slab's free faces can set its gap. The melt's height is fixed by an assumed volume for each oxide, which the added thickness mostly repeats.", "note": "This is one small glass. Its step scatters from glass to glass by 0.6 to 1.2 V, depending on the layer, so only the mean of many is a prediction. A state's shares are as the DFT code divides it among the atoms, and another division would give other shares.", "zero_of_the_shifts": "The blank only adds HfO₂ to HfO₂, which should shift nothing, yet its vacuum step lies 0.26 ± 0.05 V from that of the stack with no layer, for an unknown cause. So the zero of these shifts is unsure by about that much, and those from the blank were mostly more negative than the measured ones.", "threshold_shift_of_all_cells_V": {"mean": 0.022, "standard_error": 0.071, "cells": 127, "mean_from_the_stack_with_no_layer": 0.288}, "r2SCAN": {"vacuum_step_hafnia_less_silica_eV": -2.339, "slab_gap_eV": 3.669, "highest_filled_state_shares": {"O": 0.91, "Si": 0.03, "Hf": 0.0, "Lu": 0.05, "Ga": 0.0}, "lowest_empty_state_shares": {"O": 0.42, "Si": 0.0, "Hf": 0.56, "Lu": 0.01, "Ga": 0.01}, "threshold_shift_V": 0.713, "largest_force_left_eV_per_angstrom": 0.087, "dopants": {"Ga": {"effective_coordination_number": 3.75, "oxygen_bond_angstrom": 1.831, "share_of_its_oxygens_on_Si": 0.5, "share_of_its_oxygens_on_Hf": 0.29}, "Lu": {"effective_coordination_number": 5.08, "oxygen_bond_angstrom": 2.181, "share_of_its_oxygens_on_Si": 0.33, "share_of_its_oxygens_on_Hf": 0.67}}, "Si_O_Si_bridges": 43, "oxygens_on_one_Si": 10, "O_O_bonds": 0}, "structure_from_the_learned_potentials": {"cell_angstrom": [10.5, 10.5, 29.0], "elements": "O Si O O O O O O O O O O O Si Si Si O O Si Si O O O O Si Si O Si Si O Si O Si O O O O Si O Si Si O O O Si O O O O O Si O O O O O O O Si O Si O Si O O Si Si Si Si O O O O Hf O O O Hf O O O Hf O O Hf O O Hf Hf O O Hf O O O O Hf O O O O Hf Hf O Hf O Hf Hf O Hf O O O Hf O O Hf O O Hf O O O Hf Hf O Hf O O O O Hf Hf O O Hf O O O O O Hf O O Lu O O O O Ga Ga O Lu O Lu O O O Ga Ga O O Lu O", "tags": "10011000111011110011001000001110011011000111110101101001111000011100110012112122211122112221111112212122222121121222112122112111221221122111222111111111111111111111", "positions_angstrom": [[10.418, 9.858, 12.455], [8.002, 7.991, 6.135], [7.133, 3.147, 7.506], [7.915, 6.532, 9.579], [0.647, 4.447, 9.561], [8.863, 3.274, 5.598], [6.727, 7.056, 5.748], [1.797, 2.548, 8.585], [9.27, 4.357, 14.898], [4.095, 4.948, 12.707], [1.767, 6.409, 10.889], [3.029, 1.208, 6.671], [9.717, 7.343, 12.461], [6.539, 10.106, 11.804], [9.801, 3.152, 12.043], [3.42, 6.121, 13.56], [7.755, 9.486, 5.473], [6.931, 1.698, 5.249], [4.577, 4.515, 11.214], [3.876, 8.876, 12.207], [6.109, 5.636, 7.881], [7.339, 0.576, 7.609], [10.357, 2.3, 10.728], [2.779, 5.827, 8.487], [5.842, 5.8, 6.294], [6.678, 1.872, 8.376], [9.803, 2.257, 8.054], [6.895, 0.259, 6.051], [4.935, 9.112, 9.505], [3.807, 1.178, 16.309], [9.67, 2.745, 14.993], [10.271, 7.116, 8.266], [10.006, 3.238, 6.735], [1.561, 1.142, 13.882], [5.458, 3.177, 11.343], [5.298, 10.439, 6.053], [5.557, 5.615, 10.511], [6.933, 2.548, 11.371], [10.113, 4.796, 7.181], [2.876, 5.554, 6.887], [8.895, 7.682, 8.924], [7.205, 2.026, 9.866], [8.201, 3.466, 11.745], [7.836, 9.225, 12.139], [9.383, 8.766, 11.792], [7.282, 6.308, 15.036], [8.03, 8.326, 7.72], [3.225, 4.233, 10.4], [1.516, 6.285, 6.302], [5.206, 9.717, 12.622], [1.252, 10.164, 13.38], [4.183, 9.732, 8.218], [6.931, 1.153, 12.301], [0.881, 2.665, 6.086], [4.234, 6.1, 6.163], [9.369, 8.667, 10.14], [1.801, 6.373, 13.717], [3.864, 8.67, 10.612], [2.059, 5.245, 9.83], [3.01, 3.944, 6.693], [10.464, 6.344, 6.842], [6.355, 4.455, 5.479], [4.367, 0.51, 7.256], [0.103, 4.476, 12.32], [4.052, 7.515, 13.047], [6.32, 6.358, 9.294], [2.219, 2.569, 7.005], [7.271, 3.165, 5.893], [0.35, 2.853, 9.28], [5.69, 7.801, 9.035], [9.401, 7.14, 5.836], [5.075, 1.674, 8.159], [7.276, 9.984, 19.991], [9.053, 10.085, 23.323], [3.847, 7.222, 20.036], [0.298, 9.948, 19.846], [5.553, 8.622, 21.93], [9.033, 5.782, 19.613], [2.053, 0.845, 21.743], [2.054, 3.37, 21.931], [7.304, 0.879, 23.699], [7.284, 8.586, 18.594], [3.771, 5.994, 15.144], [9.076, 2.013, 18.196], [7.302, 7.503, 22.219], [3.802, 6.13, 23.691], [7.254, 7.215, 20.13], [3.728, 3.241, 18.43], [2.054, 10.087, 23.324], [3.804, 8.937, 23.751], [9.051, 0.839, 21.74], [5.594, 0.759, 19.616], [7.32, 1.986, 20.068], [9.774, 2.281, 13.427], [2.042, 4.41, 18.029], [0.185, 7.446, 16.474], [7.431, 3.219, 18.108], [3.804, 0.879, 23.694], [2.054, 8.62, 21.932], [5.636, 7.297, 18.088], [5.554, 6.096, 21.738], [2.053, 5.792, 19.578], [3.803, 2.254, 22.224], [9.053, 3.365, 21.935], [5.553, 4.839, 23.32], [7.3, 3.689, 23.75], [3.802, 7.506, 22.221], [0.338, 3.21, 18.324], [7.302, 8.937, 23.746], [3.794, 8.538, 18.343], [3.809, 1.974, 20.057], [0.304, 3.686, 23.75], [9.294, 4.574, 17.839], [5.554, 10.088, 23.323], [9.055, 8.616, 21.932], [0.3, 6.127, 23.7], [9.063, 0.611, 19.653], [3.725, 4.62, 20.013], [9.057, 6.089, 21.739], [1.997, 0.542, 19.624], [2.047, 6.094, 21.741], [3.804, 3.689, 23.749], [0.286, 4.681, 19.846], [0.223, 8.462, 18.279], [0.303, 7.5, 22.225], [0.367, 2.589, 16.099], [5.436, 5.831, 19.63], [2.0, 1.901, 18.119], [0.304, 8.936, 23.751], [7.303, 6.13, 23.691], [5.616, 2.242, 18.181], [2.053, 4.838, 23.323], [7.302, 2.252, 22.225], [0.256, 7.212, 19.908], [6.359, 0.007, 15.065], [0.304, 2.251, 22.224], [5.553, 3.371, 21.929], [8.704, 7.111, 18.087], [1.883, 9.696, 17.865], [0.324, 1.987, 20.062], [5.556, 0.845, 21.742], [9.053, 4.837, 23.323], [0.301, 0.877, 23.695], [9.004, 9.632, 18.102], [9.128, 6.072, 16.204], [5.695, 9.881, 17.967], [7.234, 4.701, 19.502], [1.319, 9.388, 14.856], [2.499, 9.581, 12.528], [7.383, 4.463, 14.681], [6.918, 1.564, 14.448], [8.348, 1.979, 15.552], [5.519, 6.06, 16.275], [3.792, 10.002, 19.72], [2.123, 7.605, 15.642], [6.408, 3.214, 13.886], [2.263, 7.181, 18.033], [4.87, 4.84, 17.898], [4.968, 10.324, 16.145], [0.588, 6.196, 12.257], [4.008, 8.651, 16.291], [6.064, 10.068, 10.237], [1.811, 0.862, 15.956], [6.927, 4.32, 16.524]]}, "structure_after_r2SCAN": {"cell_angstrom": [10.5, 10.5, 29.0], "elements": "O Si O O O O O O O O O O O Si Si Si O O Si Si O O O O Si Si O Si Si O Si O Si O O O O Si O Si Si O O O Si O O O O O Si O O O O O O O Si O Si O Si O O Si Si Si Si O O O O Hf O O O Hf O O O Hf O O Hf O O Hf Hf O O Hf O O O O Hf O O O O Hf Hf O Hf O Hf Hf O Hf O O O Hf O O Hf O O Hf O O O Hf Hf O Hf O O O O Hf Hf O O Hf O O O O O Hf O O Lu O O O O Ga Ga O Lu O Lu O O O Ga Ga O O Lu O", "tags": "10011000111011110011001000001110011011000111110101101001111000011100110012112122211122112221111112212122222121121222112122112111221221122111222111111111111111111111", "positions_angstrom": [[10.308, 9.889, 12.38], [8.002, 7.991, 6.135], [7.133, 3.147, 7.506], [7.897, 6.548, 9.593], [0.621, 4.45, 9.546], [8.863, 3.274, 5.598], [6.727, 7.056, 5.748], [1.797, 2.548, 8.585], [8.883, 4.045, 14.944], [4.018, 4.894, 12.723], [1.707, 6.429, 10.842], [3.029, 1.208, 6.671], [9.636, 7.349, 12.409], [6.435, 10.017, 11.762], [9.718, 3.129, 12.017], [3.289, 6.087, 13.517], [7.755, 9.486, 5.473], [6.931, 1.698, 5.249], [4.524, 4.479, 11.218], [3.764, 8.819, 12.208], [6.109, 5.636, 7.881], [7.339, 0.576, 7.609], [10.312, 2.316, 10.705], [2.779, 5.827, 8.487], [5.842, 5.8, 6.294], [6.678, 1.872, 8.376], [9.803, 2.257, 8.054], [6.895, 0.259, 6.051], [4.848, 9.073, 9.511], [3.269, 1.253, 16.672], [9.38, 2.457, 14.885], [10.271, 7.116, 8.266], [10.006, 3.238, 6.735], [1.484, 0.953, 14.047], [5.356, 3.105, 11.279], [5.298, 10.439, 6.053], [5.554, 5.549, 10.532], [6.826, 2.477, 11.381], [10.113, 4.796, 7.181], [2.876, 5.554, 6.887], [8.895, 7.682, 8.924], [7.179, 1.989, 9.881], [8.088, 3.369, 11.826], [7.737, 9.156, 12.115], [9.294, 8.768, 11.75], [6.9, 5.962, 15.189], [8.03, 8.326, 7.72], [3.164, 4.237, 10.408], [1.516, 6.285, 6.302], [5.113, 9.643, 12.604], [1.076, 10.048, 13.409], [4.183, 9.732, 8.218], [6.784, 1.054, 12.282], [0.881, 2.665, 6.086], [4.234, 6.1, 6.163], [9.332, 8.706, 10.111], [1.663, 6.341, 13.622], [3.718, 8.731, 10.602], [2.029, 5.251, 9.806], [3.01, 3.944, 6.693], [10.464, 6.344, 6.842], [6.355, 4.455, 5.479], [4.367, 0.51, 7.256], [-0.076, 4.502, 12.307], [3.991, 7.42, 12.964], [6.301, 6.326, 9.314], [2.219, 2.569, 7.005], [7.271, 3.165, 5.893], [0.341, 2.853, 9.265], [5.59, 7.739, 9.106], [9.401, 7.14, 5.836], [5.075, 1.674, 8.159], [6.701, 9.667, 20.025], [8.468, 9.777, 23.349], [3.294, 6.932, 20.071], [-0.32, 9.635, 19.916], [4.968, 8.314, 21.956], [8.483, 5.507, 19.635], [1.468, 0.536, 21.769], [1.469, 3.062, 21.958], [6.718, 0.57, 23.725], [6.71, 8.276, 18.613], [3.518, 5.99, 15.132], [8.471, 1.722, 18.186], [6.717, 7.195, 22.246], [3.216, 5.821, 23.717], [6.7, 6.94, 20.144], [3.171, 2.77, 18.304], [1.468, 9.779, 23.351], [3.219, 8.629, 23.777], [8.466, 0.531, 21.766], [5.026, 0.426, 19.684], [6.773, 1.681, 20.135], [9.841, 2.216, 13.353], [1.493, 4.049, 18.043], [-0.266, 7.244, 16.478], [6.848, 2.942, 18.195], [3.218, 0.571, 23.721], [1.468, 8.312, 21.958], [5.055, 6.976, 18.056], [4.969, 5.788, 21.764], [1.528, 5.459, 19.566], [3.218, 1.946, 22.25], [8.468, 3.057, 21.961], [4.968, 4.53, 23.346], [6.715, 3.381, 23.776], [3.216, 7.197, 22.248], [-0.244, 2.912, 18.362], [6.717, 8.629, 23.772], [3.225, 8.259, 18.339], [3.216, 1.664, 20.048], [-0.281, 3.378, 23.776], [8.726, 4.308, 17.873], [4.969, 9.78, 23.349], [8.47, 8.308, 21.958], [-0.285, 5.819, 23.726], [8.468, 0.326, 19.679], [3.162, 4.33, 20.019], [8.471, 5.78, 21.765], [1.388, 0.206, 19.692], [1.462, 5.785, 21.767], [3.219, 3.38, 23.775], [-0.271, 4.384, 19.867], [-0.383, 8.194, 18.311], [-0.282, 7.192, 22.251], [-0.078, 2.282, 16.138], [4.813, 5.494, 19.66], [1.322, 1.542, 18.205], [-0.281, 8.628, 23.777], [6.717, 5.822, 23.717], [5.126, 1.875, 18.281], [1.468, 4.529, 23.349], [6.717, 1.944, 22.251], [-0.303, 6.913, 19.907], [5.721, 0.018, 15.179], [-0.282, 1.943, 22.25], [4.968, 3.063, 21.955], [8.176, 6.838, 18.084], [1.278, 9.39, 17.957], [-0.308, 1.682, 20.107], [4.971, 0.537, 21.769], [8.468, 4.528, 23.349], [-0.284, 0.568, 23.721], [8.417, 9.353, 18.133], [8.755, 5.794, 16.238], [5.137, 9.602, 18.012], [6.671, 4.444, 19.548], [0.834, 9.197, 14.813], [2.376, 9.432, 12.667], [7.026, 4.151, 14.702], [6.523, 1.343, 14.334], [8.131, 1.489, 15.164], [5.124, 5.602, 16.354], [3.211, 9.683, 19.747], [1.672, 7.439, 15.588], [6.067, 3.011, 13.775], [1.812, 6.83, 17.998], [4.381, 4.406, 17.927], [4.419, 10.343, 16.333], [0.475, 6.184, 12.144], [3.307, 8.776, 16.334], [5.99, 10.025, 10.209], [1.327, 0.574, 16.089], [6.399, 3.749, 16.454]]}, "run_times": ["melt and quench of 2 cells with the learned potential PET-MAD, 64 runs (164 atoms): 2,019 to 6,539 s each on 4 vCPUs (AMD EPYC, Intel Xeon).", "r²SCAN relaxation, 128 runs (164 atoms): 152 to 1,283 s each on 16 vCPUs (AMD EPYC, Intel Xeon).", "HSE06 single point, 3 runs (164 atoms): 629 to 732 s each on 16 vCPUs (AMD EPYC)."]}